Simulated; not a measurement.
{"series": "Knocking F, kicked with any ligands of its own, off bare Ge(100), with buckled dimers (p(2×2)), along the normal, after a modification (4 in the cell, or 3.1 per nm²)", "what_changes": "the modifier, and with it the site", "about": "These values are gathered from the members' own records, and the series may have further members that aren't given here. A pair of members is compared in the methods that have both. The methods disagree on it if two put it in opposite orders, each by more than any stated margin, and it's otherwise too close to tell if one is within that margin. Signs are counted likewise. A percentage is null where the mean size is within the margin. Agreement between methods doesn't show that they're right.", "quantities": [{"quantity": "the least kick that takes it off, in eV", "methods_and_checks": ["Molecular dynamics in r²SCAN in VASP, on few k-points, with each threshold found to within 3%. Where surfaces are compared, each has one site, chosen for its few bonds to the host, and beside a foreign atom if any is. It needn't be the easiest site. A group's atoms all get the same velocity, and the threshold for a recoil of just one of them could be quite different. A sample was searched again in other functionals. Three thresholds in r²SCAN were checked against electron-beam damage. A threshold's largest part is the energy to free an atom, which was checked by 24 elements' cohesive energies, without zero-point or spin–orbit terms. In r²SCAN those are a mean of 0.36 eV (6%) off, and the differences between elements 0.51 eV (25%), of which 94% have the right sign. The three thresholds meet the marks that were set beforehand, but those differences miss theirs, of 20%, so a comparison between elemental solids is rough."], "members": [{"member": "added F: F from atom 53, with 1 bond to Ge", "r²SCAN": 5.07}, {"member": "added HF: F from atom 53, with 1 bond to Ge", "r²SCAN": 5.12, "PBEsol": 5.44, "RPBE": 4.87}]}, {"quantity": "the frozen removal energy, in eV", "methods_and_checks": ["In VASP, on few k-points. The energy to take the kicked atoms far away with every atom frozen, theirs and the slab's, as single points on the r²SCAN structure. The slab and the free atoms are each neutral, and each the lowest that a few starting spins led to. The other methods start from r²SCAN's electronic states, and only rVV10 has long-range dispersion. Nothing relaxes, so it's more than a desorption energy. It can't be measured."], "members": [{"member": "added F: F from atom 53, with 1 bond to Ge", "r²SCAN": 4.74, "r²SCAN+rVV10": 4.78, "PBEsol": 5.1, "RPBE": 4.55, "HSE06": 4.61}, {"member": "added HF: F from atom 53, with 1 bond to Ge", "r²SCAN": 4.82, "r²SCAN+rVV10": 4.86, "PBEsol": 5.2, "RPBE": 4.65, "HSE06": 4.69}], "agreement": {"margin": 0.1, "all methods": {"on_each_member's_sign": {"agree": 2, "disagree": 0}, "on_each_pair's_order": {"agree": 0, "disagree": 0, "too_close_to_tell": 1}}, "r²SCAN+rVV10 against r²SCAN": {"on_each_member's_sign": {"agree": 2, "disagree": 0}, "on_each_pair's_order": {"agree": 0, "disagree": 0, "too_close_to_tell": 1}, "mean_difference": 0.04, "mean_absolute_difference_as_percent_of_the_mean_size": 0.8, "mean_absolute_difference_in_changes_between_members_as_percent_of_their_mean_size": null}, "PBEsol against r²SCAN": {"on_each_member's_sign": {"agree": 2, "disagree": 0}, "on_each_pair's_order": {"agree": 0, "disagree": 0, "too_close_to_tell": 1}, "mean_difference": 0.37, "mean_absolute_difference_as_percent_of_the_mean_size": 7.7, "mean_absolute_difference_in_changes_between_members_as_percent_of_their_mean_size": null}, "RPBE against r²SCAN": {"on_each_member's_sign": {"agree": 2, "disagree": 0}, "on_each_pair's_order": {"agree": 0, "disagree": 0, "too_close_to_tell": 1}, "mean_difference": -0.18, "mean_absolute_difference_as_percent_of_the_mean_size": 3.8, "mean_absolute_difference_in_changes_between_members_as_percent_of_their_mean_size": null}, "HSE06 against r²SCAN": {"on_each_member's_sign": {"agree": 2, "disagree": 0}, "on_each_pair's_order": {"agree": 0, "disagree": 0, "too_close_to_tell": 1}, "mean_difference": -0.13, "mean_absolute_difference_as_percent_of_the_mean_size": 2.7, "mean_absolute_difference_in_changes_between_members_as_percent_of_their_mean_size": null}}}]}